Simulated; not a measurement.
{"material": "amorphous Ge₄₇Se₂₈Te₂₅", "family": "infrared chalcogenide glasses", "design": {"base": "Ge", "second": "Te", "second_percent": 25, "third": "Se", "third_percent": 28, "fourth": null, "fourth_percent": 0}, "nominal_atomic_percent": {"Ge": 47.0, "Se": 28.0, "Te": 25.0}, "method": "One cell of this glass, which learned potentials quenched from the melt and DFT then relaxed. One cell's values scatter about the glass's. The melts were cooled under a load, which was chosen to bring six trial glasses near their measured densities. So fast a quench leaves more disorder than a real glass has, and the composition may really crystallise or unmix. VASP then calculated the cells in r²SCAN+rVV10 at one k-point, without spin. A cell counts as relaxed if no force is over 0.15 eV/Å. A learned potential proposes how the ions follow a strain or a field, and directions in which it slides are pinned. That can leave one cell's modulus a fifth too high. The moduli are Voigt's averages, an upper bound. Neighbours are counted within 0.4 Å of the sum of their covalent radii but not across four-membered rings, and their means are over the atoms. The mean bond length averages each kind of bond's median. The formation energy is from the elements' crystals and molecules, whose runs had their own cutoff and k-meshes, with no correction. The electrons' responses are plain r²SCAN's. The spectrum is of independent electrons on a finer mesh, with the empty bands raised by HSE06's shift. Tauc's line is fitted where α is 100,000 to 400,000 per cm. The index is at 1550 nm, from that spectrum alone. The index leaves out the defects' absorption, below the Tauc gap or under 0.25 eV in r²SCAN. A nearly gapless cell's index can be a fifth from the others'.", "check_against_measurements": {"summary": "Against measurements on chalcogenide films and glasses, this method's mean error, and its root-mean-square error in a change, were: density 3% low and 4% (32 cases, and 1 with no value); Young's modulus 14% low and 20% (32 cases); index 7% high and 11% (18 cases); dielectric constant κ 4% high and 24% (8 cases, and 2 with no value); Tauc gap 22% low and 29% (27 cases). Over amorphous materials of all sorts, they were 1% high and 2% for 50 bond lengths, and 1% high and 13% for 53 coordination numbers. Between like materials the Tauc gap did no better than predicting no change. There were too few cases to judge dielectric constant κ. No formation energy or thermal conductivity was compared.", "properties": {"density": {"bar": "met", "least_change_taken_as_resolved": "10%"}, "Young's modulus": {"bar": "missed, with an error in a change of 20%, against a bar of 13% and 44% for predicting no change", "least_change_taken_as_resolved": "22%"}, "refractive index": {"bar": "missed, with an error in a change of 11%, against a bar of 3.5% and 22% for predicting no change", "least_change_taken_as_resolved": "13%"}, "mean bond length": {"bar": "missed, with an error in a change of 2.7% among films, against a bar of 2% and 22% for predicting no change", "least_change_taken_as_resolved": "4%"}, "mean coordination number": {"bar": "missed, with an error in a change of 13% (15% among films), against a bar of 10% and 69% for predicting no change", "least_change_taken_as_resolved": "17%"}}, "failed": {"Tauc gap, between like materials": "an error in a change of 29%, against a bar of 9% and 24% for predicting no change"}}, "atoms_in_the_cell": {"Ge": 47, "Se": 28, "Te": 25}, "density_g_per_cm3": 5.112, "youngs_modulus_gpa": 27.368, "mean_coordination": 2.94, "mean_bond_length_angstrom": 2.617, "formation_energy_ev_per_atom": -0.051, "bulk_modulus_gpa": 20.714, "shear_modulus_gpa": 10.692, "failures": [], "structure_from_the_learned_potential": {"cubic_cell_side_angstrom": 14.189, "positions_angstrom": {"Ge": [[12.204, 1.675, 5.058], [6.029, 7.094, 2.409], [11.972, 2.737, 12.657], [0.315, 12.547, 4.627], [2.087, 2.73, 4.499], [3.056, 5.748, 1.415], [5.352, 9.281, 7.848], [10.503, 13.525, 12.168], [10.47, 12.533, 6.475], [11.351, 11.598, 1.031], [14.031, 13.848, 13.376], [9.142, 1.877, 6.405], [1.965, 9.389, 11.827], [9.057, 5.526, 0.632], [2.917, 3.598, 9.528], [9.198, 14.129, 2.417], [11.149, 3.755, 8.917], [3.395, 0.155, 1.049], [12.099, 10.572, 9.413], [7.379, 8.905, 13.649], [13.072, 5.652, 0.939], [8.929, 9.518, 7.647], [5.377, 3.28, 13.545], [13.129, 2.154, 2.281], [3.362, 12.473, 6.974], [11.928, 9.168, 6.076], [7.032, 0.401, 0.844], [5.49, 9.387, 10.346], [1.424, 13.936, 9.865], [12.821, 6.352, 12.788], [0.778, 5.935, 2.53], [4.87, 4.527, 6.248], [14.173, 10.322, 3.259], [6.97, 13.091, 8.306], [0.247, 5.405, 11.162], [3.202, 11.49, 12.491], [13.976, 9.073, 10.485], [6.526, 2.848, 9.171], [0.947, 3.846, 7.813], [8.928, 8.164, 3.108], [3.531, 8.838, 4.525], [5.694, 2.588, 3.134], [8.089, 1.599, 12.637], [1.134, 10.503, 1.076], [3.402, 0.76, 7.25], [10.229, 5.117, 5.371], [7.507, 11.525, 14.051]], "Se": [[5.549, 0.786, 12.984], [8.685, 11.438, 9.023], [4.126, 6.341, 3.598], [10.004, 2.754, 4.338], [12.417, 8.584, 12.258], [5.311, 0.083, 2.723], [7.191, 7.986, 7.123], [13.838, 3.399, 0.136], [3.428, 8.264, 6.975], [7.202, 2.932, 1.099], [11.07, 5.166, 2.112], [7.869, 5.798, 3.127], [14.119, 3.984, 3.797], [2.185, 13.665, 12.319], [2.391, 4.838, 5.964], [8.941, 0.34, 10.7], [6.615, 9.218, 3.123], [2.168, 11.737, 8.873], [4.933, 4.774, 8.786], [9.64, 10.285, 5.498], [0.375, 6.976, 9.385], [4.825, 2.011, 5.861], [3.662, 7.999, 10.9], [12.912, 11.208, 7.147], [5.612, 11.499, 6.792], [9.417, 8.053, 0.483], [13.821, 11.416, 13.612], [2.735, 11.788, 4.814]], "Te": [[1.589, 8.202, 14.135], [5.487, 11.818, 11.261], [0.839, 8.048, 4.379], [10.649, 5.094, 12.204], [11.482, 13.405, 4.029], [10.931, 0.541, 0.335], [7.878, 13.902, 5.802], [3.309, 3.091, 1.907], [10.906, 8.104, 8.492], [11.277, 1.17, 7.725], [3.663, 11.44, 0.901], [0.852, 1.246, 6.971], [9.931, 11.07, 12.785], [2.596, 4.527, 11.966], [8.214, 4.121, 7.265], [7.293, 3.93, 11.51], [12.432, 4.916, 6.883], [12.084, 9.236, 2.232], [5.58, 7.01, 14.076], [3.966, 1.099, 9.784], [13.52, 3.081, 10.336], [7.664, 8.195, 11.096], [0.89, 0.041, 2.434], [12.756, 13.533, 10.86], [8.788, 11.517, 2.266]]}}, "structure_relaxed_by_dft": {"cubic_cell_side_angstrom": 14.2, "positions_angstrom": {"Ge": [[12.31, 1.959, 5.391], [6.023, 7.086, 2.458], [11.798, 2.767, 12.634], [0.208, 12.581, 4.606], [2.029, 2.698, 4.513], [3.08, 5.753, 1.423], [5.366, 9.271, 7.792], [10.611, 13.525, 12.211], [10.539, 12.582, 6.565], [11.38, 11.621, 1.117], [14.169, 13.902, 13.405], [9.146, 1.948, 6.45], [1.973, 9.457, 11.761], [9.101, 5.508, 0.583], [2.914, 3.476, 9.604], [9.276, 14.181, 2.526], [11.212, 3.924, 8.912], [3.426, 0.095, 1.03], [12.183, 10.555, 9.239], [7.309, 8.879, 13.648], [13.07, 5.729, 0.929], [8.923, 9.509, 7.639], [5.343, 3.228, 13.607], [13.06, 2.074, 2.168], [3.396, 12.43, 6.916], [11.922, 9.122, 5.935], [7.064, 0.424, 0.962], [5.516, 9.354, 10.292], [1.499, 13.906, 9.856], [12.82, 6.447, 12.779], [0.785, 5.914, 2.522], [4.814, 4.56, 6.271], [14.128, 10.319, 3.232], [6.911, 13.044, 8.27], [0.254, 5.435, 11.205], [3.247, 11.517, 12.486], [14.021, 9.105, 10.421], [6.469, 2.925, 9.195], [0.938, 3.794, 7.866], [8.925, 8.179, 3.107], [3.498, 8.887, 4.467], [5.654, 2.599, 3.174], [8.101, 1.554, 12.684], [1.132, 10.506, 1.06], [3.513, 0.691, 7.238], [10.127, 5.212, 5.423], [7.508, 11.552, 14.099]], "Se": [[5.609, 0.746, 13.034], [8.51, 11.34, 9.1], [4.092, 6.356, 3.629], [10.085, 2.84, 4.395], [12.391, 8.654, 12.15], [5.333, 0.082, 2.794], [7.209, 7.956, 7.056], [13.703, 3.397, 0.071], [3.414, 8.291, 6.921], [7.172, 2.958, 1.143], [11.08, 5.266, 2.11], [7.87, 5.823, 3.215], [14.126, 3.911, 3.691], [2.304, 13.725, 12.378], [2.312, 4.795, 5.978], [8.922, 0.229, 10.779], [6.596, 9.247, 3.089], [2.23, 11.712, 8.856], [4.852, 4.806, 8.818], [9.63, 10.394, 5.521], [0.33, 6.949, 9.376], [4.878, 2.008, 5.864], [3.664, 8.007, 10.879], [13.1, 11.078, 6.985], [5.649, 11.456, 6.668], [9.393, 8.045, 0.443], [13.902, 11.453, 13.577], [2.674, 11.768, 4.786]], "Te": [[1.603, 8.225, 14.064], [5.549, 11.758, 11.282], [0.806, 8.042, 4.343], [10.597, 5.218, 12.218], [11.535, 13.572, 4.21], [10.958, 0.575, 0.392], [8.006, 13.885, 5.813], [3.222, 3.078, 1.972], [10.932, 8.064, 8.4], [11.212, 1.292, 7.943], [3.697, 11.409, 0.903], [0.913, 1.125, 7.154], [10.001, 11.084, 12.91], [2.586, 4.503, 12.039], [8.147, 4.228, 7.216], [7.233, 3.904, 11.577], [12.511, 4.926, 6.737], [12.115, 9.152, 2.084], [5.568, 6.918, 14.113], [4.128, 1.0, 9.782], [13.471, 3.126, 10.404], [7.652, 8.108, 11.09], [0.805, 0.015, 2.311], [12.861, 13.549, 10.828], [8.81, 11.571, 2.322]]}}, "run_times": ["melt and quench on a learned NEP in LAMMPS, and an anneal on PET-MAD-S 1.6, 6 runs (100 atoms): 1,169 to 1,433 s each on 4 vCPUs (AMD EPYC).", "r²SCAN+rVV10 relaxation in VASP, 6 runs (100 atoms): 420 to 2,154 s each on 16 vCPUs (AMD EPYC, Intel Xeon).", "r²SCAN response to a field in VASP, with no result, 2 runs: 71 to 86 s each on 16 vCPUs (AMD EPYC, Intel Xeon).", "r²SCAN+rVV10 elastic constants in VASP, 6 runs (100 atoms): 678 to 1,641 s each on 16 vCPUs (AMD EPYC, Intel Xeon).", "HSE06 levels in VASP, 4 runs (100 atoms): 171 to 275 s each on 16 vCPUs (AMD EPYC, Intel Xeon).", "r²SCAN optical spectrum in VASP, 4 runs (100 atoms): 574 to 802 s each on 16 vCPUs (AMD EPYC).", "r²SCAN response to a field in VASP, 2 runs (100 atoms): 1,904 to 4,214 s each on 16 vCPUs (AMD EPYC).", "r²SCAN+rVV10 force constants in VASP, 2 runs (100 atoms): 427 to 627 s each on 16 vCPUs (AMD EPYC, Intel Xeon)."]}